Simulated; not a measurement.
{"material": "Gd on 3C-SiC(001)", "family": "contacts to silicon carbide", "design": {"semiconductor": "3C-SiC", "face": "(001)", "contact": "Gd"}, "name": "Gd on 3C-SiC(001)", "semiconductor": "3C-SiC", "semiconductor_face": "(001)", "contact": "Gd", "contact_structure": "hcp", "contact_space_group": "P6_3/mmc", "spin": "none, so any magnetic order is left out", "terminating_element": null, "segregated_element": null, "method": "Periodic cells of alternating semiconductor and contact, each with two interfaces and its own orientation of the contact, which takes the strain. The learned potential PET-MAD chose each cell's endings and arrangement. Our DFT code then relaxed all but the semiconductor's middle in r²SCAN (PAW, 480 eV). A barrier joins r²SCAN's Fermi level to the bulk's HSE06 band edges through the electrostatic potential in that middle, with spin–orbit coupling in the valence edge. It and the interface energy are means of the cell's two interfaces. The interface energy is against the bulk semiconductor and the strained contact, whose strain energy is the learned potential's, at the chemical potentials given, which are in the middle of any range that is left free, and against the pure element for any added atoms. That with no reservoir has each cell at the potentials that favour it least, of those that the two crystals allow. A relaxation has settled once its forces are under 0.12 eV/Å and the next step promises under 0.03 eV, or once they are under 0.35 eV/Å and two steps have gained under 0.03 eV.", "check_against_measurements": {"summary": "This method failed its comparison with measurements on such contacts. Against 8 published barriers of cleanly laid or reacted contacts on bare 6H-SiC, it was 0.39 eV off (root mean square), and 0.18 eV too high on average. Seven more, on oxygen-covered 3C-SiC, were 0.71 eV too low. Over all 15, the difference between two contacts was 0.51 eV off, which is worse than the 0.41 eV of predicting none, and had the right sign in only 12 of 23 pairs that differ by 0.2 eV or more. Most compounds, and interface energies, are unchecked. The calculated gaps are 0.11 to 0.14 eV under the measured ones in Hara's thesis (Kyoto University). So these values are this method's, and aren't known to be a real contact's.", "properties": {}}, "known_limit": "Where our DFT code holds a lanthanide's 4f shell in the core, it uses pslibrary's PAW files with an added f projector. That projector was set by agreement with VASP, so a repeat in VASP isn't wholly independent.", "notes": ["with one cell, the barrier is that of the arrangement found, and another search could give a different one", "the 4f electrons of Gd are held in the core, as for a trivalent atom", "every interface is clean and at 0 K; the search lets the outer 3 to 4 Å of each crystal mix, which for a reactive metal can take up most or all of the contact, as that may be only 11 Å thick", "the search is short and can miss the lowest arrangement, and the barriers have no image lowering or band bending", "the k-mesh is shifted to leave out the zone's centre, so states at a band's very edge aren't sampled; a negative barrier means that the Fermi level lies in the band, and its size is rough", "VASP supplied the band edges' small steps from the k-mesh to the true extrema, and the spin–orbit shift", "the learned potential was given Y in place of Gd"], "electron_barrier_eV": 0.49, "hole_barrier_eV": 1.73, "hse06_band_gap_eV": 2.22, "interface_energy_J_per_m2": 0.81, "interface_energy_with_no_reservoir_J_per_m2": 0.96, "values_are": "means over the cells", "cells_without_a_result": 0, "barrier_standard_error_eV": 0.27, "barrier_standard_error_is": "from the 0.27 eV by which such a contact's cells usually scatter", "chemical_potentials_against_the_elements_eV": {"Si": -0.36, "C": -0.36, "Gd": 0.0}, "cells": [{"contact_face": "(0001)", "contact_strains_percent": [0.7, -3.1], "area_angstrom2": 56.9, "formula": "C57Gd30Si60", "electron_barrier_eV": 0.49, "hole_barrier_eV": 1.73, "interface_energy_J_per_m2": 0.81, "rough_electron_barriers_at_the_semiconductors_upper_and_lower_faces_from_the_field_in_its_middle_eV": [0.57, 0.42], "k_mesh": [6, 4, 1], "largest_force_eV_per_angstrom": 0.11, "relaxation_settled": true, "thickest_mixed_layer_angstrom": 0.0, "contact_atoms": 30, "contact_atoms_over_3.6_angstrom_from_the_semiconductors": 20, "structure_from_the_learned_potential": {"lattice_angstrom": [[-6.157, 0.0, 0.0], [-3.079, -9.236, 0.0], [1.144, -2.452, 39.125]], "species": ["Gd", "Gd", "Gd", "Gd", "Gd", "Gd", "Gd", "Gd", "Gd", "Gd", "Si", "Si", "Si", "Si", "Si", "Si", "C", "C", "C", "C", "C", "C", "Si", "Si", "Si", "Si", "Si", "Si", "C", "C", "C", "C", "C", "C", "Si", "Si", "Si", "Si", "Si", "Si", "C", "C", "C", "C", "C", "C", "Si", "Si", "Si", "Si", "Si", "Si", "C", "C", "C", "C", "C", "C", "Si", "Si", "Si", "Si", "Si", "Si", "C", "C", "C", "C", "C", "C", "Si", "Si", "Si", "Si", "Si", "Si", "C", "C", "C", "C", "C", "C", "Si", "Si", "Si", "Si", "Si", "Si", "C", "C", "C", "C", "C", "C", "Si", "Si", "Si", "Si", "Si", "Si", "C", "C", "C", "C", "C", "C", "Si", "Si", "Si", "Si", "Si", "Si", "C", "C", "C", "C", "C", "C", "Si", "Si", "Si", "Si", "Si", "Si", "C", "C", "C", "Gd", "Gd", "Gd", "Gd", "Gd", "Gd", "Gd", "Gd", "Gd", "Gd", "Gd", "Gd", "Gd", "Gd", "Gd", "Gd", "Gd", "Gd", "Gd", "Gd"], "cartesian_positions_angstrom": [[-2.082, -0.37, -15.624], [-5.159, -5.762, -15.623], [-5.222, -2.047, -15.602], [-2.14, -4.081, -15.606], [-8.369, -7.681, -15.521], [-6.13, -7.681, -12.996], [-3.088, -2.238, -12.817], [-6.168, -3.891, -12.811], [-3.081, -5.93, -12.214], [-6.161, -0.212, -12.219], [-7.418, -7.692, -10.38], [-4.892, -7.692, -10.374], [-1.806, -1.612, -10.315], [-4.884, -4.536, -10.315], [-7.434, -4.538, -10.314], [-4.359, -1.61, -10.314], [-1.54, -0.01, -9.303], [-7.698, -6.138, -9.305], [-4.618, -6.136, -9.304], [-4.619, -0.008, -9.305], [-1.542, -3.074, -9.172], [-4.621, -3.074, -9.172], [-6.157, 0.003, -8.211], [-3.079, -6.152, -8.211], [-6.157, -6.138, -8.179], [-3.079, -0.01, -8.179], [-6.159, -3.045, -8.117], [-3.08, -3.103, -8.116], [-3.079, -7.693, -7.122], [-6.158, -7.692, -7.105], [-6.158, -4.616, -7.073], [-3.08, -1.532, -7.073], [-6.158, -1.502, -7.07], [-3.08, -4.648, -7.071], [-7.701, -7.694, -6.004], [-4.614, -7.694, -6.004], [-1.54, -1.526, -5.981], [-4.618, -4.628, -5.982], [-7.698, -4.627, -5.982], [-4.619, -1.526, -5.982], [-1.54, -3.077, -4.905], [-1.54, 0.01, -4.902], [-4.618, -3.077, -4.905], [-4.618, 0.01, -4.902], [-7.696, -6.163, -4.902], [-4.618, -6.164, -4.902], [-6.157, -6.157, -3.81], [-6.157, -3.079, -3.81], [-3.079, -6.157, -3.81], [-3.079, -3.079, -3.81], [-3.079, 0.0, -3.81], [0.0, 0.0, -3.81], [-6.157, -4.618, -2.721], [-6.157, -1.539, -2.721], [-3.079, -4.618, -2.721], [-3.079, -1.539, -2.721], [-6.157, -7.696, -2.721], [-3.079, -7.696, -2.721], [-4.618, -7.696, -1.633], [-4.618, -4.618, -1.633], [-7.696, -7.696, -1.633], [-1.539, -4.618, -1.633], [-1.539, -1.539, -1.633], [-4.618, -1.539, -1.633], [-4.618, -6.157, -0.544], [-4.618, -3.079, -0.544], [-7.696, -6.157, -0.544], [-1.539, -3.079, -0.544], [-1.539, 0.0, -0.544], [-4.618, 0.0, -0.544], [-3.079, -9.236, 0.544], [-3.079, -6.157, 0.544], [-6.157, -9.236, 0.544], [-6.157, -6.157, 0.544], [-6.157, -3.079, 0.544], [-3.079, -3.079, 0.544], [-3.079, -7.696, 1.633], [-3.079, -4.618, 1.633], [-6.157, -7.696, 1.633], [-6.157, -4.618, 1.633], [-6.157, -1.539, 1.633], [-3.079, -1.539, 1.633], [-4.618, -1.539, 2.721], [-7.696, -7.696, 2.721], [-1.539, -1.539, 2.721], [-4.618, -7.696, 2.721], [-4.618, -4.618, 2.721], [-1.539, -4.618, 2.721], [-7.696, -9.236, 3.81], [-7.696, -6.157, 3.81], [-4.618, -9.236, 3.81], [-4.618, -6.157, 3.81], [-4.618, -3.079, 3.81], [-1.539, -3.079, 3.81], [-3.079, -3.096, 4.9], [-6.156, -9.237, 4.891], [-6.156, -3.101, 4.909], [-3.078, -9.237, 4.892], [-3.08, -6.143, 4.899], [-6.156, -6.138, 4.908], [-6.152, -7.68, 5.961], [-6.153, -1.559, 5.962], [-3.079, -7.679, 5.962], [-3.08, -1.559, 5.962], [-3.086, -4.62, 6.034], [-6.16, -4.621, 6.067], [-7.69, -7.677, 7.026], [-1.534, -1.563, 7.027], [-4.617, -1.561, 7.04], [-4.616, -7.68, 7.039], [-1.572, -4.62, 7.17], [-4.596, -4.621, 7.174], [-7.682, -9.228, 8.041], [-1.525, -0.012, 8.042], [-1.55, -3.03, 8.222], [-7.706, -6.209, 8.221], [-4.61, -3.039, 8.25], [-4.608, -6.203, 8.252], [-6.134, 0.002, 9.092], [-6.134, -9.246, 9.092], [-6.167, -3.022, 9.328], [-6.166, -6.222, 9.329], [-3.062, -6.609, 9.35], [-3.066, -2.635, 9.352], [-6.182, -1.35, 10.408], [-6.186, -7.893, 10.409], [-6.267, -4.622, 10.476], [-4.056, -4.618, 11.505], [-4.085, -8.384, 11.647], [-4.085, -0.853, 11.648], [-7.136, -6.396, 11.975], [-0.978, -2.841, 11.976], [-5.024, -2.778, 14.814], [-5.023, -6.435, 14.814], [-2.02, -0.873, 14.828], [-8.178, -8.335, 14.83], [-2.008, -4.602, 14.905], [-4.078, -8.295, 17.731], [-7.148, -6.455, 17.716], [-4.078, -4.603, 17.727], [-0.994, -2.74, 17.727], [-4.068, -0.912, 17.72], [-8.136, -8.303, 20.619], [-5.064, -6.427, 20.631], [-1.983, -4.612, 20.625], [-5.059, -2.734, 20.623], [-1.999, -0.902, 20.672]]}, "structure_relaxed_in_r2scan": {"lattice_angstrom": [[-6.157, 0.0, 0.0], [-3.079, -9.236, 0.0], [1.154, -2.449, 39.069]], "species": ["Gd", "Gd", "Gd", "Gd", "Gd", "Gd", "Gd", "Gd", "Gd", "Gd", "Si", "Si", "Si", "Si", "Si", "Si", "C", "C", "C", "C", "C", "C", "Si", "Si", "Si", "Si", "Si", "Si", "C", "C", "C", "C", "C", "C", "Si", "Si", "Si", "Si", "Si", "Si", "C", "C", "C", "C", "C", "C", "Si", "Si", "Si", "Si", "Si", "Si", "C", "C", "C", "C", "C", "C", "Si", "Si", "Si", "Si", "Si", "Si", "C", "C", "C", "C", "C", "C", "Si", "Si", "Si", "Si", "Si", "Si", "C", "C", "C", "C", "C", "C", "Si", "Si", "Si", "Si", "Si", "Si", "C", "C", "C", "C", "C", "C", "Si", "Si", "Si", "Si", "Si", "Si", "C", "C", "C", "C", "C", "C", "Si", "Si", "Si", "Si", "Si", "Si", "C", "C", "C", "C", "C", "C", "Si", "Si", "Si", "Si", "Si", "Si", "C", "C", "C", "Gd", "Gd", "Gd", "Gd", "Gd", "Gd", "Gd", "Gd", "Gd", "Gd", "Gd", "Gd", "Gd", "Gd", "Gd", "Gd", "Gd", "Gd", "Gd", "Gd"], "cartesian_positions_angstrom": [[-2.078, -0.369, -15.677], [-5.146, -5.769, -15.682], [-5.258, -2.04, -15.656], [-2.169, -4.1, -15.626], [-8.386, -7.682, -15.626], [-6.187, -7.684, -13.038], [-3.041, -2.208, -12.84], [-6.117, -3.915, -12.826], [-3.084, -5.931, -12.256], [-6.158, -0.209, -12.254], [-7.46, -7.693, -10.384], [-4.871, -7.695, -10.396], [-1.763, -1.618, -10.334], [-4.842, -4.537, -10.331], [-7.467, -4.538, -10.343], [-4.387, -1.617, -10.344], [-1.541, -0.009, -9.302], [-7.697, -6.142, -9.297], [-4.619, -6.146, -9.3], [-4.619, -0.012, -9.3], [-1.536, -3.079, -9.174], [-4.615, -3.075, -9.174], [-6.158, 0.001, -8.208], [-3.079, -6.156, -8.207], [-6.158, -6.142, -8.178], [-3.08, -0.012, -8.179], [-6.155, -3.047, -8.122], [-3.076, -3.108, -8.122], [-3.079, -7.696, -7.11], [-6.157, -7.696, -7.097], [-6.156, -4.617, -7.069], [-3.077, -1.538, -7.07], [-6.158, -1.508, -7.064], [-3.078, -4.647, -7.064], [-7.701, -7.696, -6.003], [-4.614, -7.696, -6.002], [-1.538, -1.528, -5.982], [-4.617, -4.627, -5.983], [-7.697, -4.628, -5.983], [-4.618, -1.528, -5.984], [-1.539, -3.079, -4.901], [-1.54, 0.007, -4.898], [-4.618, -3.078, -4.901], [-4.617, 0.007, -4.898], [-7.696, -6.164, -4.898], [-4.619, -6.163, -4.898], [-6.157, -6.157, -3.81], [-6.157, -3.079, -3.81], [-3.079, -6.157, -3.81], [-3.079, -3.079, -3.81], [-3.079, 0.0, -3.81], [0.0, 0.0, -3.81], [-6.157, -4.618, -2.721], [-6.157, -1.539, -2.721], [-3.079, -4.618, -2.721], [-3.079, -1.539, -2.721], [-6.157, -7.696, -2.721], [-3.079, -7.696, -2.721], [-4.618, -7.696, -1.633], [-4.618, -4.618, -1.633], [-7.696, -7.696, -1.633], [-1.539, -4.618, -1.633], [-1.539, -1.539, -1.633], [-4.618, -1.539, -1.633], [-4.618, -6.157, -0.544], [-4.618, -3.079, -0.544], [-7.696, -6.157, -0.544], [-1.539, -3.079, -0.544], [-1.539, 0.0, -0.544], [-4.618, 0.0, -0.544], [-3.079, -9.236, 0.544], [-3.079, -6.157, 0.544], [-6.157, -9.236, 0.544], [-6.157, -6.157, 0.544], [-6.157, -3.079, 0.544], [-3.079, -3.079, 0.544], [-3.079, -7.696, 1.633], [-3.079, -4.618, 1.633], [-6.157, -7.696, 1.633], [-6.157, -4.618, 1.633], [-6.157, -1.539, 1.633], [-3.079, -1.539, 1.633], [-4.618, -1.539, 2.721], [-7.696, -7.696, 2.721], [-1.539, -1.539, 2.721], [-4.618, -7.696, 2.721], [-4.618, -4.618, 2.721], [-1.539, -4.618, 2.721], [-7.696, -9.236, 3.81], [-7.696, -6.157, 3.81], [-4.618, -9.236, 3.81], [-4.618, -6.157, 3.81], [-4.618, -3.079, 3.81], [-1.539, -3.079, 3.81], [-3.081, -3.094, 4.903], [-6.158, -9.239, 4.892], [-6.157, -3.097, 4.91], [-3.079, -9.232, 4.892], [-3.081, -6.141, 4.903], [-6.157, -6.138, 4.91], [-6.156, -7.684, 5.958], [-6.156, -1.552, 5.958], [-3.083, -7.677, 5.964], [-3.083, -1.559, 5.964], [-3.086, -4.618, 6.033], [-6.163, -4.618, 6.062], [-7.693, -7.675, 7.03], [-1.536, -1.561, 7.03], [-4.624, -1.558, 7.045], [-4.625, -7.678, 7.046], [-1.573, -4.618, 7.173], [-4.6, -4.618, 7.175], [-7.686, -9.227, 8.042], [-1.53, -0.009, 8.043], [-1.554, -3.024, 8.218], [-7.71, -6.211, 8.218], [-4.621, -3.038, 8.246], [-4.621, -6.198, 8.246], [-6.138, 0.017, 9.098], [-6.14, -9.255, 9.1], [-6.182, -3.02, 9.34], [-6.182, -6.216, 9.34], [-3.066, -6.59, 9.347], [-3.067, -2.644, 9.347], [-6.185, -1.35, 10.406], [-6.188, -7.886, 10.408], [-6.276, -4.618, 10.463], [-4.078, -4.621, 11.508], [-4.045, -8.384, 11.677], [-4.047, -0.859, 11.685], [-7.108, -6.414, 12.066], [-0.944, -2.82, 12.065], [-4.955, -2.79, 14.841], [-4.941, -6.443, 14.84], [-1.957, -0.856, 14.889], [-8.117, -8.352, 14.892], [-1.957, -4.588, 15.013], [-4.061, -8.279, 17.721], [-7.131, -6.456, 17.698], [-4.071, -4.606, 17.708], [-0.981, -2.717, 17.725], [-4.048, -0.924, 17.679], [-8.12, -8.313, 20.566], [-5.06, -6.431, 20.614], [-1.984, -4.64, 20.599], [-5.052, -2.73, 20.576], [-1.99, -0.912, 20.663]]}}], "notes_on_the_results": {"notes": ["the search could add or remove atoms at the chemical potentials given, as if from a reservoir, and the interface energy includes what that gained; had the two crystals been their only source, with pure elements left over, the same cells would give 0.96 J/m², or less if those elements reacted in turn"]}, "run_times": ["structure search with the learned potential PET-MAD (147 atoms): 797 s on 16 vCPUs (AMD EPYC).", "r²SCAN relaxation in our DFT code (147 atoms): 434 s on 16 vCPUs (Intel Xeon).", "r²SCAN single point in our DFT code (147 atoms): 1,185 s on 16 vCPUs (Intel Xeon)."]}